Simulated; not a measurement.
{"material": "amorphous Al₀.₉Si₀.₁O₁.₅₅ on Si", "family": "amorphous insulators on silicon, germanium and other cubic channels", "design": {"channel": "Si", "host": "Al", "guest": "Si", "share": 0.1, "nitrogen": 0}, "what": "one cell of amorphous Al₀.₉Si₀.₁O₁.₅₅", "formula": "Al44O76Si5", "method": "Quenched from the melt with the learned potential PET-MAD, which also gave the vibrations, and relaxed with its cell in r²SCAN (our DFT code). The gap with vibrations is from one snapshot, so its difference from the gap at rest is noisy. A gap is at Γ. It passes over one filled level for every 20 anions, and up to as many empty ones that are spread over fewer than ten atoms. Our DFT code is version 0.2.0, and VASP is version 6.6.1, in our patched build r10. PET-MAD gives forces in two ways, as the gradient of its energy and by a quicker direct prediction, which needn't agree with it. This cell was quenched with the gradient, and the glasses in the method's own check against measurements with the direct forces. The optical permittivity is from r²SCAN in VASP.", "check_against_measurements": {"summary": "This method failed its check, against internal photoemission from one group on 12 channels and photoemission from seven groups on silicon. Between channels, a change in the insulator's conduction edge over the channel's valence edge was 0.68 eV off (root mean square), where 0.5 was allowed and predicting no change gives 0.70. A change of insulator was 0.69 eV off for electrons, against 0.64, and 0.87 for holes, against 0.92. Without silica, both were about twice as far off as predicting no change. Against internal photoemission, the conduction edges of insulators other than silica lay 0.5 eV too low on silicon, on average, and 0.5 eV too high on germanium. Barriers for holes were 0.7 eV too high on average, and Al₂O₃'s and HfO₂'s on silicon 0.9 to 2.3 eV too high. Nine of the alloy channels weren't compared, SiGe among them. The channel's gap, which the barrier for electrons subtracts, is unchecked, as are the density, the permittivity and the bonds.", "properties": {}}, "caveats": ["By our own rule, a cell is partly crystallised if its cations' strongest Bragg peak is over half a perfect crystal's. Glassy ones have 0.15 to 0.4 of it, and some lie between.", "The hybrid's gaps of these glasses can miss those of real films by about 2 eV either way. Silica's is 9.9 eV against a measured 8.9 (Afanas'ev and Stesmans, 2000)."], "quench_ps": 13.8, "partly_crystallised": false, "density_g_cm3": 2.898, "optical_permittivity_zz": 2.61, "gap_ev": {"r2scan": 4.602, "hse06": 5.685, "dielectric_dependent_pbe0": 7.782, "dielectric_dependent_pbe0_with_vibrations": 7.485}, "cations": {"Al": {"anions_around": 4.591, "median_bond_angstrom": 1.813}, "Si": {"anions_around": 4.2, "median_bond_angstrom": 1.638}}, "largest_force_left_ev_angstrom": 0.029, "structure_from_learned_potential": {"lattice_angstrom": [[11.331, 0.0, 0.0], [0.0, 11.331, 0.0], [0.0, 0.0, 11.331]], "sites_fractional": [["O", 0.4218, 0.7494, 0.8727], ["O", 0.1775, 0.4491, 0.9282], ["O", 0.3254, 0.5546, 0.7708], ["O", 0.5149, 0.4206, 0.1926], ["O", 0.6789, 0.0971, 0.4512], ["O", 0.2355, 0.6669, 0.5999], ["O", 0.6896, 0.3231, 0.8239], ["Al", 0.5638, 0.3488, 0.9075], ["O", 0.3184, 0.7847, 0.1701], ["O", 0.415, 0.5712, 0.5342], ["O", 0.9974, 0.3055, 0.4966], ["O", 0.373, 0.3377, 0.6235], ["O", 0.1651, 0.5449, 0.1624], ["O", 0.3663, 0.1219, 0.7314], ["Al", 0.9485, 0.9094, 0.3674], ["O", 0.0895, 0.9575, 0.0124], ["Al", 0.3052, 0.126, 0.2564], ["Al", 0.8331, 0.2637, 0.8412], ["Si", 0.8264, 0.73, 0.861], ["Al", 0.3217, 0.6694, 0.4491], ["O", 0.7638, 0.7572, 0.1587], ["Al", 0.7608, 0.9717, 0.4992], ["Al", 0.1699, 0.5946, 0.0073], ["Al", 0.4109, 0.9786, 0.7048], ["Al", 0.5577, 0.1062, 0.0904], ["Si", 0.6338, 0.8238, 0.7056], ["Al", 0.8987, 0.2381, 0.1462], ["O", 0.9624, 0.7768, 0.4479], ["O", 0.1096, 0.2109, 0.9477], ["Al", 0.4866, 0.2892, 0.2842], ["Al", 0.8397, 0.4844, 0.9951], ["Al", 0.9392, 0.7233, 0.1355], ["O", 0.9219, 0.3818, 0.899], ["O", 0.8629, 0.433, 0.3191], ["Al", 0.5667, 0.5738, 0.5673], ["Si", 0.4302, 0.2464, 0.7155], ["Al", 0.3267, 0.3056, 0.4724], ["O", 0.5625, 0.8856, 0.2427], ["O", 0.6923, 0.0579, 0.1731], ["O", 0.8619, 0.192, 0.2989], ["Al", 0.6532, 0.3684, 0.1375], ["O", 0.5849, 0.258, 0.0324], ["Al", 0.7074, 0.9008, 0.2193], ["O", 0.6295, 0.465, 0.648], ["Si", 0.9212, 0.6446, 0.4131], ["O", 0.847, 0.2589, 0.6826], ["Al", 0.42, 0.8476, 0.2609], ["O", 0.5588, 0.6508, 0.234], ["O", 0.2348, 0.9779, 0.5282], ["O", 0.2646, 0.3154, 0.1585], ["Al", 0.2493, 0.4393, 0.2522], ["Al", 0.7022, 0.3322, 0.6533], ["O", 0.7026, 0.9114, 0.6219], ["Al", 0.213, 0.6904, 0.226], ["Al", 0.1445, 0.2416, 0.0996], ["O", 0.3497, 0.9865, 0.3137], ["O", 0.5779, 0.7237, 0.024], ["O", 0.1813, 0.7211, 0.3838], ["O", 0.3272, 0.5775, 0.011], ["Al", 0.4835, 0.532, 0.2977], ["O", 0.4059, 0.7966, 0.4189], ["O", 0.7033, 0.5295, 0.0964], ["Al", 0.9999, 0.2379, 0.6406], ["Al", 0.7367, 0.4767, 0.4125], ["O", 0.4223, 0.3153, 0.8421], ["O", 0.9458, 0.5585, 0.0803], ["O", 0.9167, 0.7811, 0.9669], ["O", 0.7904, 0.6155, 0.4519], ["Al", 0.0565, 0.0013, 0.1679], ["Al", 0.0738, 0.3472, 0.8725], ["O", 0.0219, 0.3314, 0.1478], ["O", 0.5316, 0.9861, 0.9992], ["O", 0.3335, 0.5876, 0.3056], ["O", 0.9606, 0.6335, 0.2761], ["O", 0.906, 0.9754, 0.5431], ["Al", 0.0141, 0.0758, 0.9336], ["O", 0.0859, 0.329, 0.7239], ["O", 0.1642, 0.7115, 0.8776], ["Al", 0.0798, 0.437, 0.4757], ["O", 0.9683, 0.8706, 0.2108], ["Al", 0.8747, 0.3034, 0.4048], ["O", 0.2884, 0.8866, 0.7331], ["O", 0.24, 0.1903, 0.3986], ["Al", 0.5468, 0.132, 0.5239], ["O", 0.5879, 0.7102, 0.6393], ["O", 0.5059, 0.4906, 0.9307], ["O", 0.0412, 0.9722, 0.7902], ["Al", 0.141, 0.0849, 0.4597], ["O", 0.5882, 0.5133, 0.4147], ["Al", 0.1584, 0.9668, 0.6726], ["O", 0.8002, 0.5956, 0.8892], ["O", 0.9595, 0.1061, 0.0992], ["Al", 0.2888, 0.7234, 0.7781], ["O", 0.1816, 0.1026, 0.1675], ["O", 0.0176, 0.5789, 0.5046], ["Al", 0.3062, 0.5076, 0.6254], ["O", 0.5659, 0.2166, 0.657], ["O", 0.7969, 0.337, 0.0813], ["O", 0.1081, 0.4347, 0.3279], ["O", 0.4484, 0.1608, 0.1971], ["O", 0.2203, 0.4261, 0.5253], ["O", 0.4655, 0.2201, 0.4323], ["O", 0.469, 0.0, 0.5567], ["O", 0.0881, 0.1115, 0.6055], ["Al", 0.7153, 0.1407, 0.3023], ["Al", 0.9468, 0.8966, 0.6764], ["O", 0.5325, 0.9109, 0.7679], ["Al", 0.0056, 0.4827, 0.2119], ["Al", 0.3638, 0.9398, 0.4586], ["O", 0.6463, 0.2751, 0.2717], ["Al", 0.0758, 0.8166, 0.9561], ["O", 0.7899, 0.9262, 0.3516], ["O", 0.1007, 0.7277, 0.0894], ["O", 0.6917, 0.8007, 0.8423], ["Al", 0.3394, 0.461, 0.8979], ["O", 0.0813, 0.8387, 0.6232], ["O", 0.8815, 0.7722, 0.7375], ["Si", 0.6543, 0.662, 0.1326], ["Al", 0.4617, 0.6349, 0.97], ["Al", 0.1044, 0.7238, 0.5238], ["O", 0.056, 0.02, 0.3463], ["O", 0.3708, 0.3849, 0.3456], ["Al", 0.5399, 0.8543, 0.9227], ["O", 0.7517, 0.341, 0.4933], ["O", 0.881, 0.1282, 0.8805]]}, "structure_after_r2scan": {"lattice_angstrom": [[11.637, 0.18, 0.148], [0.18, 10.904, -0.037], [0.148, -0.037, 11.491]], "sites_fractional": [["O", 0.4157, 0.7825, 0.8998], ["O", 0.1788, 0.4521, 0.9194], ["O", 0.3182, 0.5722, 0.7575], ["O", 0.5227, 0.4238, 0.2077], ["O", 0.677, 0.091, 0.4564], ["O", 0.2108, 0.6313, 0.5464], ["O", 0.6863, 0.3397, 0.8287], ["Al", 0.5608, 0.3718, 0.9221], ["O", 0.362, 0.7557, 0.1478], ["O", 0.4058, 0.571, 0.5317], ["O", 0.9965, 0.2979, 0.5011], ["O", 0.3833, 0.345, 0.6247], ["O", 0.1898, 0.5353, 0.1501], ["O", 0.3706, 0.1285, 0.7355], ["Al", 0.9445, 0.9055, 0.3623], ["O", 0.0706, 0.9601, 0.0001], ["Al", 0.3117, 0.1253, 0.2464], ["Al", 0.8305, 0.2706, 0.846], ["Si", 0.8196, 0.7303, 0.8568], ["Al", 0.3141, 0.6639, 0.4337], ["O", 0.7655, 0.7617, 0.1496], ["Al", 0.7557, 0.9574, 0.494], ["Al", 0.1422, 0.6055, 0.9975], ["Al", 0.4, 0.9746, 0.7046], ["Al", 0.5726, 0.1175, 0.0978], ["Si", 0.6231, 0.8287, 0.7076], ["Al", 0.9058, 0.2505, 0.1725], ["O", 0.9576, 0.7565, 0.4146], ["O", 0.1065, 0.2153, 0.9621], ["Al", 0.4959, 0.2853, 0.2992], ["Al", 0.8509, 0.4892, 0.0051], ["Al", 0.9536, 0.7293, 0.1308], ["O", 0.9234, 0.3823, 0.9046], ["O", 0.854, 0.4561, 0.3727], ["Al", 0.5465, 0.5836, 0.5709], ["Si", 0.4363, 0.2538, 0.72], ["Al", 0.3283, 0.2898, 0.4786], ["O", 0.576, 0.9013, 0.248], ["O", 0.7079, 0.0678, 0.1698], ["O", 0.8629, 0.2004, 0.3145], ["Al", 0.6616, 0.3732, 0.151], ["O", 0.5983, 0.2742, 0.0391], ["Al", 0.717, 0.908, 0.2113], ["O", 0.6513, 0.4819, 0.6276], ["Si", 0.9017, 0.6129, 0.3989], ["O", 0.8473, 0.2551, 0.6916], ["Al", 0.4479, 0.8311, 0.2545], ["O", 0.5596, 0.6681, 0.2324], ["O", 0.2401, 0.9586, 0.5196], ["O", 0.2673, 0.2917, 0.1717], ["Al", 0.2667, 0.4314, 0.255], ["Al", 0.7, 0.328, 0.6631], ["O", 0.6937, 0.9066, 0.6177], ["Al", 0.2284, 0.6921, 0.2045], ["Al", 0.1465, 0.232, 0.1097], ["O", 0.3573, 0.9737, 0.2997], ["O", 0.5766, 0.7347, 0.0265], ["O", 0.1869, 0.7305, 0.3522], ["O", 0.2951, 0.6228, 0.9716], ["Al", 0.4969, 0.5444, 0.3038], ["O", 0.4129, 0.7833, 0.4066], ["O", 0.7069, 0.5341, 0.1003], ["Al", 0.9988, 0.2248, 0.6424], ["Al", 0.7238, 0.4876, 0.474], ["O", 0.4339, 0.3343, 0.841], ["O", 0.9817, 0.565, 0.0544], ["O", 0.9078, 0.7905, 0.9536], ["O", 0.7797, 0.6388, 0.467], ["Al", 0.0623, 0.9893, 0.1666], ["Al", 0.0752, 0.3474, 0.8752], ["O", 0.0304, 0.3362, 0.161], ["O", 0.5482, 0.0016, 0.0016], ["O", 0.3441, 0.5797, 0.297], ["O", 0.9468, 0.6125, 0.2561], ["O", 0.8978, 0.9554, 0.5306], ["Al", 0.9992, 0.0997, 0.967], ["O", 0.0799, 0.3053, 0.7337], ["O", 0.1366, 0.7225, 0.8717], ["Al", 0.0863, 0.4246, 0.4717], ["O", 0.9581, 0.8757, 0.203], ["Al", 0.8684, 0.3076, 0.4268], ["O", 0.2802, 0.8784, 0.7333], ["O", 0.2458, 0.174, 0.398], ["Al", 0.5496, 0.1225, 0.5341], ["O", 0.5623, 0.7165, 0.6509], ["O", 0.478, 0.5105, 0.9612], ["O", 0.0318, 0.9367, 0.767], ["Al", 0.1447, 0.069, 0.4529], ["O", 0.587, 0.5274, 0.4226], ["Al", 0.1531, 0.9384, 0.6542], ["O", 0.7972, 0.5957, 0.9007], ["O", 0.9694, 0.1161, 0.1208], ["Al", 0.2882, 0.7306, 0.8277], ["O", 0.1888, 0.0824, 0.1636], ["O", 0.0068, 0.5639, 0.4893], ["Al", 0.2927, 0.5085, 0.6158], ["O", 0.5702, 0.2171, 0.6637], ["O", 0.8102, 0.3477, 0.1026], ["O", 0.1264, 0.4415, 0.3275], ["O", 0.4593, 0.1623, 0.2023], ["O", 0.2134, 0.3934, 0.538], ["O", 0.4692, 0.2095, 0.4422], ["O", 0.4622, 0.9916, 0.5576], ["O", 0.0825, 0.0902, 0.5968], ["Al", 0.7246, 0.1337, 0.3114], ["Al", 0.9445, 0.8678, 0.6526], ["O", 0.5269, 0.9236, 0.7712], ["Al", 0.0454, 0.4929, 0.2002], ["Al", 0.3709, 0.9357, 0.4468], ["O", 0.6507, 0.2715, 0.2802], ["Al", 0.0419, 0.8484, 0.8969], ["O", 0.7913, 0.9384, 0.3426], ["O", 0.1125, 0.7357, 0.1058], ["O", 0.6874, 0.8038, 0.837], ["Al", 0.3357, 0.4837, 0.8894], ["O", 0.0766, 0.8183, 0.5899], ["O", 0.8746, 0.7552, 0.7298], ["Si", 0.6555, 0.6728, 0.1279], ["Al", 0.4303, 0.6741, 0.017], ["Al", 0.0923, 0.7063, 0.4806], ["O", 0.0593, 0.0073, 0.3432], ["O", 0.3695, 0.3706, 0.3529], ["Al", 0.5445, 0.8675, 0.9248], ["O", 0.7425, 0.3231, 0.5089], ["O", 0.8756, 0.1316, 0.8976]]}, "run_times": ["r²SCAN and HSE06 on the channel's crystal in our DFT code (8 atoms): 26 s on 16 vCPUs (Intel Xeon).", "melt and quench of the insulator on the channel with PET-MAD, 10 runs (239 atoms): 725 to 1,711 s each on 16 vCPUs (AMD EPYC, Intel Xeon).", "r²SCAN relaxation of the stack in our DFT code, 10 runs (239 atoms): 59 to 265 s each on 16 vCPUs (AMD EPYC, Intel Xeon).", "melt, quench and vibrations of the glass with PET-MAD, on its energy's gradient, 6 runs (125 atoms): 4,463 to 4,611 s each on 4 vCPUs (AMD EPYC).", "r²SCAN relaxation of the glass in our DFT code, 6 runs (125 atoms): 143 to 1,448 s each on 16 vCPUs (AMD EPYC, Intel Xeon).", "levels of the glass in our DFT code, once with HSE06 and twice with dielectric-dependent PBE0, 6 runs (125 atoms): 157 to 767 s each on 16 vCPUs (AMD EPYC, Intel Xeon)."]}